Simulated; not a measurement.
{"formula": "GaBi", "space_group": "Cmcm", "property": "electric field gradients and quadrupole couplings", "method": {"name": "r²SCAN+rVV10", "program": "dft", "known_error": "In our tests on 74 crystals, 83 quadrupole couplings of various elements lay typically 10% from the measured ones, and within 25% four times in five, though small ones can be far off."}, "notes": ["The gradients are for atoms at rest. Vzz is the tensor's principal value of largest size. A coupling is the size of eQVzz/h, for the isotope's tabulated quadrupole moment Q (Stone, IAEA, INDC(NDS)-0833, 2021, and for Bi arXiv:2503.19488). The gradients are calculated with harder PAW data than usual, which can change the gradients at elements other than Bi by about a tenth.", "Spin–orbit coupling is left out, which can move the gradients at and beside Bi. In our tests it moved some heavy elements' by next to nothing, and Bi's in Bi₂Se₃ by over half."], "caution": "Some of these results are doubtful; see the notes after them.", "values": {"sites": {"Ga": {"Vzz_1e21_V_per_m2": -3.17, "asymmetry": 0.02, "isotope": "69Ga", "quadrupole_coupling_size_MHz": 13.1, "highest_NQR_line_MHz": 6.56}, "Bi": {"Vzz_1e21_V_per_m2": -2.26, "asymmetry": 0.63, "Vzz_axis": "along a (towards a neighbouring Bi)", "isotope": "209Bi", "quadrupole_coupling_size_MHz": 23.0, "highest_NQR_line_MHz": 3.71}}}, "structure": {"cell": {"a": 3.183, "b": 16.767, "c": 3.86}, "sites": [["Ga", "4c", 0, 0.2164, 0.25], ["Bi", "4c", 0, 0.9226, 0.25]], "relaxed_in": "r²SCAN+rVV10", "starting_structure": "a calculated one from the Alexandria database"}, "ground_state": {"method": "r²SCAN+rVV10", "program": "dft", "energy_above_hull_meV_per_atom": 135, "magnetic_order": "none"}, "notes_on_the_results": {"notes": ["At Bi, a coarser mesh of k-points changes the gradient by 11%.", "By Löwdin's projections, Bi's p orbital along the axis of Vzz holds 1.02 electrons, and the two across it 1.00 each on average. These counts move charge from anions to cations, so they compare only between sites with like neighbours, and to about 0.03 electron. In our tests an imbalance of under 0.2 electron followed the gradient poorly.", "At Ga, a coarser mesh of k-points may change the gradient by up to a quarter, or by 0.04 × 10²¹ V/m² where it is small.", "The remaining notes are on the crystal's structure and ground state.", "The crystal's relaxation began in space group P2_1/m with 4 atoms in the primitive cell, and ended within 0.03 Å of the higher symmetry of space group Cmcm.", "Started from a learned potential's guess instead, DFT relaxes the crystal into another form, with space group Cmcm and 26.03 Å³ per atom, which is 9 meV per atom lower.", "Another structure of this formula, one from the Materials Project in space group F-43m, lies 131 meV per atom below the crystal."]}, "run_times": {"this_property": ["r²SCAN+rVV10 single point with electric field gradients, 2 runs (4 atoms, 800 eV cutoff): 1.9 min (10,080 k-points) and 1.9 min (4,032 k-points) on 16 vCPUs (Intel Xeon).", "r²SCAN+rVV10 single point (4 atoms, 2,112 k-points): 9 s on 16 vCPUs (AMD EPYC).", "Together these used 64 vCPU-minutes."]}}